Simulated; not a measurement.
{"formula": "CaAl12O19", "space_group": "P6_3/mmc", "property": "quasiparticle band gap", "method": {"name": "G₀W₀ from r²SCAN, without phonons or spin–orbit coupling", "program": "dft", "known_error": "In our tests on 11 crystals to which it gave over 7 eV, G₀W₀ from r²SCAN missed the measured band gap by 0.45 eV on average and by up to 0.9, and was too wide in all five oxides and too narrow in three of four fluorides."}, "notes": ["Excitons absorb light below this gap: by some tens of meV in a covalent semiconductor, by up to several tenths of an eV in an oxide, and by 1 to 4 eV where molecular ions or separate groups, such as NO₂⁻ or VO₄³⁻, hold them.", "The DFT code gives the quasiparticle levels, and our own scripts extrapolate them in plane waves and k-points and interpolate them onto a denser mesh of k-points."], "structure": {"cell": {"a": 5.562, "c": 21.819}, "sites": [["Ca", "2c", "1/3", "2/3", 0.25], ["Al", "2a", 0, 0, 0], ["Al", "2b", 0, 0, 0.25], ["Al", "4f", "1/3", "2/3", 0.5283], ["Al", "4f", "1/3", "2/3", 0.6912], ["Al", "12k", 0.1683, 0.3366, 0.1095], ["O", "4e", 0, 0, 0.1501], ["O", "4f", "1/3", "2/3", 0.0546], ["O", "6h", 0.8184, 0.6368, 0.25], ["O", "12k", 0.155, 0.31, 0.5523], ["O", "12k", 0.4966, 0.9932, 0.1494]], "relaxed_in": "r²SCAN", "starting_structure": "a calculated one from the Materials Project"}, "values": {"band_gap_eV": 7.78, "gap_type": "direct", "valence_top_at": "Γ", "conduction_bottom_at": "Γ", "least_direct_gap_eV": 7.78, "numerical_error_eV": 0.08, "quasiparticle_weight_at_valence_top": 0.81, "quasiparticle_weight_at_conduction_bottom": 0.86, "gap_between_the_same_states_in_r²SCAN_eV": 5.42, "gap_between_the_same_states_with_bare_exchange_eV": 15.2}, "ground_state": {"method": "r²SCAN", "program": "dft", "energy_above_hull_meV_per_atom": 3, "band_gap_eV": 5.42, "magnetic_order": "none"}, "notes_on_the_results": {"notes": ["On 9 k-points, with the screening and the empty bands cut off at 100 eV, G₀W₀'s gap is an unconverged 7.34 eV. Extrapolating the mesh, from 4 and 9 points, changes that by 0.00 eV. Extrapolating the basis, by runs with harder PAW files and cutoffs of up to 260 eV on a coarser mesh, and by a remainder that is fitted to higher cutoffs in small cells, changes it by +0.44 eV. The numerical error is about ±0.08 eV, mostly from the basis.", "Leaving out phonons usually makes so wide a gap wider than the real one, but G₀W₀ itself can fall short here, and the two errors then partly cancel: against measured gaps with the phonons' narrowing removed, G₀W₀ from r²SCAN was 0.3 eV too narrow in MgO and 0.9 in LiF."]}, "run_times": {"this_property": ["G₀W₀@r²SCAN quasiparticle energies with their ground state (64 atoms, 4 k-points, 1,487 bands, 100 eV screening cutoff): 68 s on 4 vCPUs (AMD EPYC).", "G₀W₀@r²SCAN quasiparticle energies with their ground state, 2 runs (64 atoms): 35 s (9 k-points, 1,487 bands, 100 eV screening cutoff) and 41 s (4 k-points, 1,684 bands, 105 eV screening cutoff) on 16 vCPUs (AMD EPYC).", "G₀W₀@r²SCAN quasiparticle energies with their ground state, 2 runs (64 atoms, 4 k-points): 37 s (3,069 bands, 165 eV screening cutoff) and 2.2 min (5,820 bands, 260 eV screening cutoff) on 60 vCPUs (AMD EPYC).", "r²SCAN single point with band energies (64 atoms, 32 k-points, bands at 2 k-points): 11 s on 16 vCPUs (AMD EPYC).", "Together these used 3.3 vCPU-hours."]}}